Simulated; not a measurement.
{"formula": "MgAg2Ga6", "space_group": "P2_1/c", "property": "relaxed structure and formation energy", "method": {"name": "r²SCAN", "program": "dft", "known_error": "On alloys and other crystals with few anions or none in our tests, it missed measured formation enthalpies by 0.05 eV per atom and volumes by 1.5% on average. Its competing phases and elements may have used any of our builds. Put on one zero, their energies agreed within 0.13 meV per atom in nine of ten, but about one magnetic run in fifty ended in another state."}, "notes": ["The hull is built from a list of measured and predicted phases of these elements, in the same method. Most of those were relaxed by a learned potential and then loosely by DFT, which in a few left the potential's cell as it was.", "In our tests the cohesive energies of 22 transition metals missed by 0.4 eV per atom on average, and a compound carries its elements' errors in proportion.", "The states at the Fermi level are averaged over about 0.1 eV.", "A label such as Ga1 counts that element's sites, in the structure's order.", "The formation energy is relative to hcp Mg, fcc Ag and α-Ga.", "Our list of phases has no other structure of this formula, so none was compared."], "values": {"formation_energy_eV_per_atom": 0.05, "energy_above_hull_meV_per_atom": 107, "cohesive_energy_eV_per_atom": 2.67, "band_gap_eV": 0.0, "states_at_fermi_level_per_eV_per_atom": 0.32, "unenhanced_sommerfeld_coefficient_mJ_per_K2_per_mol_of_atoms": 0.75, "density_g_per_cm3": 6.54, "volume_Å3_per_atom": 18.57, "magnetic_order": "none", "dimensions_of_bonding": 3, "is_polar": false, "nearest_neighbours_Å": {"Ag–Ga": 2.65, "Ga–Ga": 2.66, "Mg–Ga": 2.92}, "neighbours": {"Mg": "6 Ga (2 at 2.92, 2 at 2.97 and 2 at 3.13 Å) and 4 Ag (2 at 2.94 and 2 at 3.21 Å)", "Ag": "7 Ga at 2.65 to 2.82 Å, 1 Ag at 2.90 Å and 2 Mg at 2.94 and 3.21 Å", "Ga1": "2 Ag at 2.65 and 2.71 Å, 5 Ga at 2.69 to 3.04 Å and 1 Mg at 2.92 Å", "Ga2": "7 Ga at 2.66 to 3.08 Å, 2 Ag at 2.79 and 2.82 Å and 1 Mg at 2.97 Å", "Ga3": "5 Ga at 2.66 to 2.92 Å, 3 Ag (1 at 2.69, 1 at 2.73 and 1 at 2.82 Å) and 1 Mg at 3.13 Å"}, "lowest_mixture_of_other_formulas": [{"formula": "Mg2Ga5", "space_group": "I4/mmm", "share_of_atoms": 0.389, "formation_energy_eV_per_atom": -0.137, "structure_is_from": "the Materials Project"}, {"formula": "Ga", "share_of_atoms": 0.315}, {"formula": "Ag3Ga", "space_group": "R3", "share_of_atoms": 0.296, "formation_energy_eV_per_atom": -0.014, "structure_is_by_analogy": true}], "energy_above_that_mixture_meV_per_atom": 107}, "structure": {"cell": {"a": 5.44, "b": 7.015, "c": 9.705, "beta": 115.48}, "sites": [["Mg", "2a", 0, 0, 0], ["Ag", "4e", 0.3585, 0.0895, 0.8521], ["Ga", "4e", 0.1339, 0.0681, 0.3214], ["Ga", "4e", 0.2602, 0.6184, 0.0849], ["Ga", "4e", 0.4977, 0.2203, 0.6202]], "relaxed_in": "r²SCAN", "before_relaxation": {"source": "a calculated one from the Alexandria database", "space_group": "P2_1/c", "cell": {"a": 5.231, "b": 7.19, "c": 10.027, "beta": 114.21}, "sites": [["Mg", "2a", 0, 0, 0], ["Ag", "4e", 0.3722, 0.0828, 0.8513], ["Ga", "4e", 0.1431, 0.0695, 0.3073], ["Ga", "4e", 0.2365, 0.6238, 0.0686], ["Ga", "4e", 0.4694, 0.2226, 0.6151]]}}, "notes_on_the_results": {"notes": ["DFT reaches this structure both by itself and after a learned potential has taken the relaxation's first steps. No distortion of lower symmetry was looked for, except any that an order of spins or orbitals brings, so the crystal may be unstable against one.", "No moments survive from a start with parallel spins."]}, "run_times": {"relaxation_and_ground_state": ["The learned potential PET-MAD, first guess at the structure, which DFT may not use (18 atoms): 11 s on 4 vCPUs (AMD EPYC).", "r²SCAN single point, 2 runs (18 atoms, spin-polarised): 49 s (30 k-points) and 50 s (36 k-points) on 4 vCPUs (Intel Xeon).", "r²SCAN single point, 3 runs (18 atoms): from 11 s (96 k-points, light settings) to 32 s (270 k-points) on 16 vCPUs (Intel Xeon), summing to 62 s.", "r²SCAN relaxation, 4 runs (18 atoms): from 14 s (40 k-points, 6 steps) to 75 s (270 k-points, 6 steps) on 16 vCPUs (Intel Xeon), summing to 3.0 min.", "r²SCAN single point with band energies (18 atoms, 126 k-points, bands at 216 k-points): 39 s on 16 vCPUs (Intel Xeon).", "Together these used 83 vCPU-minutes."]}}